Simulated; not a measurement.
{"formula": "Ca2MnPt3Ge4", "space_group": "P-4m2", "property": "plasma frequency and Fermi velocity", "method": {"name": "r²SCAN", "program": "The DFT code and BoltzTraP2 26.3.1", "known_error": "In our tests on 28 metals, its plasma frequencies missed the measured ones by 13% in the median and were mostly too high, most of all in the magnets Fe and FeSn, at 1.7 and 2.6 times the measured."}, "notes": ["BoltzTraP2 interpolated the bands from 276 irreducible k-points. The sums over the Fermi surface are at 300 K, without spin–orbit coupling. The plasma frequency is Drude's, unscreened. All electrons are taken to have one mean free path λ, which isn't calculated. Correlations that make electrons heavier are left out.", "These are the figures of the magnetic order that is given, and can change much with that order.", "The remaining notes are on the crystal's structure and ground state.", "r²SCAN can give a metal moments that are too large, or that the real one lacks, and can choose the wrong order."], "caution": "The crystal's structure or ground state is in some doubt; see the notes after the results.", "structure": {"cell": {"a": 4.236, "c": 10.479}, "sites": [["Ca", "2g", 0, 0.5, 0.2508], ["Mn", "1a", 0, 0, 0], ["Pt", "1b", 0.5, 0.5, 0], ["Pt", "2g", 0, 0.5, 0.6273], ["Ge", "1c", 0.5, 0.5, 0.5], ["Ge", "1d", 0, 0, 0.5], ["Ge", "2g", 0, 0.5, 0.8646]], "relaxed_in": "r²SCAN", "starting_structure": "a calculated one from the Alexandria database"}, "values": {"plasma_frequency_eV": 4.42, "rms_fermi_velocity_1e5_m_per_s": 5.84, "resistivity_times_mean_free_path_1e-16_ohm_m2": 15.3, "lowest_plasma_frequency_eV": 2.47, "highest_plasma_frequency_eV": 5.12, "resistivity_times_mean_free_path_along_best_axis_1e-16_ohm_m2": 11.5, "resistivity_times_mean_free_path_along_worst_axis_1e-16_ohm_m2": 46.2, "spin_polarisation_of_current_percent": 17}, "ground_state": {"method": "r²SCAN", "program": "dft", "energy_above_hull_meV_per_atom": 20, "magnetic_order": "ferromagnetic", "kind_of_order_is_decided_in_this_method": false}, "notes_on_the_results": {"notes": ["The plasma frequency is 5.12 eV in the ab plane and 2.47 along c, with a root mean square of 4.42.", "The resistivity times λ is 11.5 × 10⁻¹⁶ Ω m² in the ab plane and 46.2 along c, with a harmonic mean of 15.3.", "The mean plasma frequency is 3.37 eV for the majority spin and 2.85 eV for the minority spin, which add in squares. In these sums the two spins have 0.21 and 0.20 states per eV and atom, with root-mean-square velocities of 6.22 and 5.40 × 10⁵ m/s. With one relaxation time, the current's spin polarisation is 17%, in favour of the majority spin.", "The remaining notes are on the crystal's structure and ground state.", "The magnetic order is undecided, since the lowest states are too close to rank with confidence."]}, "run_times": {"this_property": ["r²SCAN single point with band energies, 5 runs (10 atoms, 576 k-points, spin-polarised): from 22 s (bands at 50 k-points) to 70 s (bands at 320 k-points) on 16 vCPUs (AMD EPYC), summing to 4.0 min.", "BoltzTraP2, band interpolation and Boltzmann transport, 3 runs (10 atoms, 14 bands): from 8 s (126 irreducible k-points) to 12 s (276 irreducible k-points) on 4 vCPUs (AMD EPYC), summing to 29 s.", "Together these used 65 vCPU-minutes."]}}